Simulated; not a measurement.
{"series": "HfO2 with 2 Si on cation sites, in a cell of 32 formula units, stress-free", "what_changes": "the dopants' arrangement", "about": "These values are gathered from the members' own records, and the series may have further members that aren't given here. A pair of members is compared in the methods that have both. The methods disagree on it if two put it in opposite orders, each by more than any stated margin, and it's otherwise too close to tell if one is within that margin. Signs are counted likewise. A percentage is null where the mean size is within the margin. Agreement between methods doesn't show that they're right.", "quantities": [{"quantity": "the monoclinic (P2₁/c) phase's energy over the polar phase's, in meV per formula unit", "methods_and_checks": ["DFT, from structures that the learned potential PET-MAD proposed. Each semilocal functional has its own relaxations, and any other method is a single point on those of r²SCAN+rVV10. The nearest checks against measurements follow, for r²SCAN+rVV10. The tetragonal phase's energy over the monoclinic's at 0 K, against the heats of that change in hot HfO2 and ZrO2: 28% too high on 2 values (mark 30%); the change is 98% off. This missed our marks. Whether the dopants with which one lab found a high remanent polarisation (Y, La, Sr, Ba, Nd, Sm and Er) favour polar over monoclinic HfO2, at 6.25%, more than those with a low one (Al, Ga, In, Mg, Co and Ni): 42 of 42 pairs go the right way. This met our marks. The order within either group wasn't tested. Which way HfO2's phases move with more Y, Sr, Ba, Mg or Ce, against experiment: 5 of 6 go the right way. This met our marks. The wrong one is Mg's."], "members": [{"member": "in quasi-random arrangement 1", "r²SCAN": -57.9, "PBEsol": -53.2, "LDA": -43.1, "HSE06": -67.7}, {"member": "in quasi-random arrangement 2", "r²SCAN+rVV10": -42.4, "r²SCAN": -58.9, "PBEsol": -54.0, "LDA": -44.1, "HSE06": -68.4}, {"member": "in quasi-random arrangement 3", "r²SCAN": -46.7, "PBEsol": -47.0, "LDA": -36.7, "HSE06": -56.1}, {"member": "filling adjacent cation planes in turn, normal to the polar phase's b axis", "r²SCAN+rVV10": -39.9, "r²SCAN": -28.3, "PBEsol": -56.0, "LDA": -46.3, "HSE06": -64.0}, {"member": "filling adjacent cation planes in turn, normal to the polar phase's c axis", "r²SCAN": -42.2, "PBEsol": -46.8, "HSE06": -49.7}]}, {"quantity": "the tetragonal (P4₂/nmc) phase's energy over the polar phase's, in meV per formula unit", "methods_and_checks": ["DFT, from structures that the learned potential PET-MAD proposed. Each semilocal functional has its own relaxations, and any other method is a single point on those of r²SCAN+rVV10. The nearest checks against measurements follow, for r²SCAN+rVV10. The tetragonal phase's energy over the monoclinic's at 0 K, against the heats of that change in hot HfO2 and ZrO2: 28% too high on 2 values (mark 30%); the change is 98% off. This missed our marks. Whether the dopants with which one lab found a high remanent polarisation (Y, La, Sr, Ba, Nd, Sm and Er) favour polar over monoclinic HfO2, at 6.25%, more than those with a low one (Al, Ga, In, Mg, Co and Ni): 42 of 42 pairs go the right way. This met our marks. The order within either group wasn't tested. Which way HfO2's phases move with more Y, Sr, Ba, Mg or Ce, against experiment: 5 of 6 go the right way. This met our marks. The wrong one is Mg's."], "members": [{"member": "in quasi-random arrangement 1", "note": "Its own record lists a doubt. The cell that is listed as tetragonal is so only on average. It has distorted with the cell's own period, and only 60% of the Hf and Zr that could have eight bonds keep them. An undistorted tetragonal phase would lie higher.", "r²SCAN+rVV10": -13.3, "r²SCAN": -11.7, "PBEsol": -5.4, "LDA": -10.3, "HSE06": -14.2}, {"member": "in quasi-random arrangement 2", "note": "Its own record lists a doubt. The cell that is listed as tetragonal is so only on average. It has distorted with the cell's own period, and only 43% of the Hf and Zr that could have eight bonds keep them. An undistorted tetragonal phase would lie higher.", "r²SCAN": -6.4, "PBEsol": 0.0, "HSE06": -11.7}, {"member": "in quasi-random arrangement 3", "note": "Its own record lists a doubt. The cell that is listed as tetragonal is so only on average. It has distorted with the cell's own period, and only 63% of the Hf and Zr that could have eight bonds keep them. An undistorted tetragonal phase would lie higher.", "r²SCAN+rVV10": -12.8, "r²SCAN": -14.8, "PBEsol": -7.6, "LDA": -10.0, "HSE06": -18.3}, {"member": "filling adjacent cation planes in turn, normal to the polar phase's b axis", "note": "Its own record lists a doubt. Of the Hf and Zr that could have eight bonds in the tetragonal cell, fewer keep them in r²SCAN (27%) than in r²SCAN+rVV10 (100%). So that cell has distorted there, and part of the difference between the functionals is one of structure.", "r²SCAN+rVV10": -34.9, "PBEsol": -27.2, "LDA": -39.5, "HSE06": -32.5}, {"member": "filling adjacent cation planes in turn, normal to the polar phase's c axis", "note": "Its own record lists a doubt. The cell that is listed as tetragonal is so only on average. It has distorted with the cell's own period, and only 60% of the Hf and Zr that could have eight bonds keep them. An undistorted tetragonal phase would lie higher.", "r²SCAN": -12.0, "PBEsol": -9.1, "HSE06": -13.9}]}, {"quantity": "the polar phase's gap, in eV", "methods_and_checks": ["DFT, from structures that the learned potential PET-MAD proposed. Each semilocal functional has its own relaxations, and any other method is a single point on those of r²SCAN+rVV10. The gap counts a defect's level. The nearest checks against measurements follow. The HSE06 gap, against a film of Hf0.5Zr0.5O2: 6% too high on 1 value (mark 10%). This met our marks."], "members": [{"member": "in quasi-random arrangement 1", "r²SCAN+rVV10": 4.91, "r²SCAN": 4.94, "PBEsol": 4.33, "LDA": 4.29, "HSE06": 6.09}, {"member": "in quasi-random arrangement 2", "r²SCAN+rVV10": 4.59, "r²SCAN": 4.62, "PBEsol": 4.03, "LDA": 4.0, "HSE06": 5.75}, {"member": "in quasi-random arrangement 3", "r²SCAN+rVV10": 4.8, "r²SCAN": 4.81, "PBEsol": 4.19, "LDA": 4.17, "HSE06": 5.97}, {"member": "filling adjacent cation planes in turn, normal to the polar phase's b axis", "r²SCAN+rVV10": 4.94, "r²SCAN": 5.02, "PBEsol": 4.36, "LDA": 4.33, "HSE06": 6.12}, {"member": "filling adjacent cation planes in turn, normal to the polar phase's c axis", "r²SCAN+rVV10": 4.89, "r²SCAN": 4.91, "PBEsol": 4.32, "LDA": 4.28, "HSE06": 6.06}], "agreement": {"margin": 0.03, "all methods": {"on_each_member's_sign": {"agree": 5, "disagree": 0}, "on_each_pair's_order": {"agree": 8, "disagree": 0, "too_close_to_tell": 2}}, "r²SCAN against r²SCAN+rVV10": {"on_each_member's_sign": {"agree": 5, "disagree": 0}, "on_each_pair's_order": {"agree": 8, "disagree": 0, "too_close_to_tell": 2}, "mean_difference": 0.034, "mean_absolute_difference_as_percent_of_the_mean_size": 0.7, "mean_absolute_difference_in_changes_between_members_as_percent_of_their_mean_size": 18.5}, "PBEsol against r²SCAN+rVV10": {"on_each_member's_sign": {"agree": 5, "disagree": 0}, "on_each_pair's_order": {"agree": 8, "disagree": 0, "too_close_to_tell": 2}, "mean_difference": -0.58, "mean_absolute_difference_as_percent_of_the_mean_size": 12.0, "mean_absolute_difference_in_changes_between_members_as_percent_of_their_mean_size": 13.6}, "LDA against r²SCAN+rVV10": {"on_each_member's_sign": {"agree": 5, "disagree": 0}, "on_each_pair's_order": {"agree": 8, "disagree": 0, "too_close_to_tell": 2}, "mean_difference": -0.612, "mean_absolute_difference_as_percent_of_the_mean_size": 12.7, "mean_absolute_difference_in_changes_between_members_as_percent_of_their_mean_size": 11.1}, "HSE06 against r²SCAN+rVV10": {"on_each_member's_sign": {"agree": 5, "disagree": 0}, "on_each_pair's_order": {"agree": 8, "disagree": 0, "too_close_to_tell": 2}, "mean_difference": 1.17, "mean_absolute_difference_as_percent_of_the_mean_size": 24.3, "mean_absolute_difference_in_changes_between_members_as_percent_of_their_mean_size": 6.2}}}, {"quantity": "the barrier to uniform reversal by the tetragonal structure, in meV per formula unit", "methods_and_checks": ["DFT, from structures that the learned potential PET-MAD proposed. Each semilocal functional has its own relaxations, and any other method is a single point on those of r²SCAN+rVV10. A barrier is its top over the starting state, so it leaves out the larger climb from any lower structure on the way. Barriers have no measured values. The nearest checks against measurements follow, for r²SCAN+rVV10. The steepest slope of a uniform reversal's energy against its polarisation, on the route where it's least, against the coercive fields along c of (111) HfO2 films with Ce, Y or Zr: 7.7 times as large on 5 values (mark 50%). This missed our marks. Films switch by nuclei and moving walls."], "members": [{"member": "in quasi-random arrangement 1", "r²SCAN+rVV10": 33.0, "r²SCAN": 30.8, "PBEsol": 36.6, "LDA": 39.9, "HSE06": 28.5}, {"member": "in quasi-random arrangement 2", "r²SCAN+rVV10": 51.0, "r²SCAN": 42.8, "PBEsol": 52.6, "LDA": 61.7, "HSE06": 39.5}, {"member": "in quasi-random arrangement 3", "r²SCAN+rVV10": 38.1, "r²SCAN": 32.5, "PBEsol": 35.9, "LDA": 40.8, "HSE06": 29.9}, {"member": "filling adjacent cation planes in turn, normal to the polar phase's b axis", "note": "Its own record lists a doubt. In r²SCAN+rVV10 the band by the tetragonal structure passes through a structure 35 meV per formula unit below both polar states. The barrier that is given counts from the start, and the climb out of that structure is larger. In r²SCAN the band by the tetragonal structure settled on another way than in r²SCAN+rVV10, so its top (5.4 meV per formula unit) isn't counted as this route's barrier.", "r²SCAN+rVV10": 2.1, "PBEsol": 6.4, "LDA": 8.2, "HSE06": 0.1}, {"member": "filling adjacent cation planes in turn, normal to the polar phase's c axis", "r²SCAN+rVV10": 21.5, "r²SCAN": 22.0, "PBEsol": 24.6, "LDA": 23.8, "HSE06": 21.6}], "agreement": {"margin": 2.0, "all methods": {"on_each_member's_sign": {"agree": 4, "disagree": 0, "too_close_to_tell": 1}, "on_each_pair's_order": {"agree": 9, "disagree": 0, "too_close_to_tell": 1}}, "PBEsol against r²SCAN+rVV10": {"on_each_member's_sign": {"agree": 5, "disagree": 0}, "on_each_pair's_order": {"agree": 9, "disagree": 0, "too_close_to_tell": 1}, "mean_difference": 2.08, "mean_absolute_difference_as_percent_of_the_mean_size": 10.2, "mean_absolute_difference_in_changes_between_members_as_percent_of_their_mean_size": 13.1}, "LDA against r²SCAN+rVV10": {"on_each_member's_sign": {"agree": 5, "disagree": 0}, "on_each_pair's_order": {"agree": 9, "disagree": 0, "too_close_to_tell": 1}, "mean_difference": 5.74, "mean_absolute_difference_as_percent_of_the_mean_size": 19.7, "mean_absolute_difference_in_changes_between_members_as_percent_of_their_mean_size": 18.4}, "HSE06 against r²SCAN+rVV10": {"on_each_member's_sign": {"agree": 4, "disagree": 0, "too_close_to_tell": 1}, "on_each_pair's_order": {"agree": 9, "disagree": 0, "too_close_to_tell": 1}, "mean_difference": -5.22, "mean_absolute_difference_as_percent_of_the_mean_size": 18.1, "mean_absolute_difference_in_changes_between_members_as_percent_of_their_mean_size": 25.7}, "r²SCAN against r²SCAN+rVV10": {"on_each_member's_sign": {"agree": 4, "disagree": 0}, "on_each_pair's_order": {"agree": 5, "disagree": 0, "too_close_to_tell": 1}, "mean_difference": -3.88, "mean_absolute_difference_as_percent_of_the_mean_size": 11.5, "mean_absolute_difference_in_changes_between_members_as_percent_of_their_mean_size": 31.5}}}, {"quantity": "the barrier to uniform reversal across the cation planes, in meV per formula unit", "methods_and_checks": ["DFT, from structures that the learned potential PET-MAD proposed. Each semilocal functional has its own relaxations, and any other method is a single point on those of r²SCAN+rVV10. A barrier is its top over the starting state, so it leaves out the larger climb from any lower structure on the way. Barriers have no measured values. The nearest checks against measurements follow, for r²SCAN+rVV10. The steepest slope of a uniform reversal's energy against its polarisation, on the route where it's least, against the coercive fields along c of (111) HfO2 films with Ce, Y or Zr: 7.7 times as large on 5 values (mark 50%). This missed our marks. Films switch by nuclei and moving walls."], "members": [{"member": "in quasi-random arrangement 1", "r²SCAN+rVV10": 191.3, "r²SCAN": 201.0, "PBEsol": 192.0, "LDA": 172.4, "HSE06": 215.5}, {"member": "in quasi-random arrangement 2", "r²SCAN+rVV10": 178.1, "r²SCAN": 184.9, "PBEsol": 178.7, "LDA": 180.7, "HSE06": 199.1}, {"member": "in quasi-random arrangement 3", "r²SCAN+rVV10": 189.7, "r²SCAN": 206.9, "PBEsol": 182.6, "LDA": 174.2, "HSE06": 224.3}, {"member": "filling adjacent cation planes in turn, normal to the polar phase's b axis", "r²SCAN+rVV10": 188.8, "r²SCAN": 255.9, "PBEsol": 182.7, "LDA": 182.5, "HSE06": 213.1}, {"member": "filling adjacent cation planes in turn, normal to the polar phase's c axis", "r²SCAN+rVV10": 203.7, "r²SCAN": 219.9, "PBEsol": 200.1, "LDA": 193.0, "HSE06": 239.3}], "agreement": {"margin": 2.0, "all methods": {"on_each_member's_sign": {"agree": 5, "disagree": 0}, "on_each_pair's_order": {"agree": 3, "disagree": 6, "too_close_to_tell": 1}}, "r²SCAN against r²SCAN+rVV10": {"on_each_member's_sign": {"agree": 5, "disagree": 0}, "on_each_pair's_order": {"agree": 6, "disagree": 2, "too_close_to_tell": 2}, "mean_difference": 23.4, "mean_absolute_difference_as_percent_of_the_mean_size": 12.3, "mean_absolute_difference_in_changes_between_members_as_percent_of_their_mean_size": 238.5}, "PBEsol against r²SCAN+rVV10": {"on_each_member's_sign": {"agree": 5, "disagree": 0}, "on_each_pair's_order": {"agree": 8, "disagree": 0, "too_close_to_tell": 2}, "mean_difference": -3.1, "mean_absolute_difference_as_percent_of_the_mean_size": 1.9, "mean_absolute_difference_in_changes_between_members_as_percent_of_their_mean_size": 41.5}, "LDA against r²SCAN+rVV10": {"on_each_member's_sign": {"agree": 5, "disagree": 0}, "on_each_pair's_order": {"agree": 4, "disagree": 3, "too_close_to_tell": 3}, "mean_difference": -9.76, "mean_absolute_difference_as_percent_of_the_mean_size": 5.7, "mean_absolute_difference_in_changes_between_members_as_percent_of_their_mean_size": 97.2}, "HSE06 against r²SCAN+rVV10": {"on_each_member's_sign": {"agree": 5, "disagree": 0}, "on_each_pair's_order": {"agree": 8, "disagree": 0, "too_close_to_tell": 2}, "mean_difference": 27.9, "mean_absolute_difference_as_percent_of_the_mean_size": 14.7, "mean_absolute_difference_in_changes_between_members_as_percent_of_their_mean_size": 73.7}}}, {"quantity": "the barrier on the lowest free path found, in meV per formula unit", "methods_and_checks": ["DFT, from structures that the learned potential PET-MAD proposed. Each semilocal functional has its own relaxations, and any other method is a single point on those of r²SCAN+rVV10. A barrier is its top over the starting state, so it leaves out the larger climb from any lower structure on the way. On a free path the rows of atoms needn't reverse in step, so its barrier depends on the cell's size. The main method is r²SCAN+rVV10. The other methods have only the saddle that is highest in the main one. Barriers have no measured values. The nearest checks against measurements follow, for r²SCAN+rVV10. The steepest slope of a uniform reversal's energy against its polarisation, on the route where it's least, against the coercive fields along c of (111) HfO2 films with Ce, Y or Zr: 7.7 times as large on 5 values (mark 50%). This missed our marks. Films switch by nuclei and moving walls."], "members": [{"member": "in quasi-random arrangement 1", "note": "Its own record lists a doubt. In PET-MAD the free path passes through a structure 20 meV per formula unit below both polar states. The barrier that is given counts from the start, and the climb out of that structure is larger.", "r²SCAN+rVV10": 11.9, "r²SCAN": 14.2, "PBEsol": 17.1, "LDA": 12.5}, {"member": "in quasi-random arrangement 2", "note": "Its own record lists a doubt. On the free path HSE06 has only a point at the r²SCAN+rVV10 top, and is much lower there. Its own top may lie elsewhere on that path and be higher. The free path's top lies at 0.50 eV a cell in PET-MAD and 0.92 in r²SCAN+rVV10, where an atom has moved 0.11 Å from the path. So the search is a poor guide here, and it wasn't tested that this saddle still joins the two states.", "r²SCAN": 22.2, "PBEsol": 29.8, "LDA": 35.8, "HSE06": 18.7}, {"member": "in quasi-random arrangement 3", "note": "Its own record lists a doubt. On the free path HSE06 has only a point at the r²SCAN+rVV10 top, and is much lower there. Its own top may lie elsewhere on that path and be higher. The free path's top lies at 0.46 eV a cell in PET-MAD and 0.79 in r²SCAN+rVV10, where an atom has moved 0.29 Å from the path. So the search is a poor guide here, and it wasn't tested that this saddle still joins the two states.", "r²SCAN+rVV10": 24.7, "r²SCAN": 18.4, "PBEsol": 25.5, "LDA": 22.5, "HSE06": 14.8}, {"member": "filling adjacent cation planes in turn, normal to the polar phase's b axis", "note": "No value, for a reason that its own record gives."}, {"member": "filling adjacent cation planes in turn, normal to the polar phase's c axis", "r²SCAN+rVV10": 16.1, "r²SCAN": 18.1, "PBEsol": 13.2, "LDA": 11.5, "HSE06": 19.5}]}, {"quantity": "the polarisation that reverses by the tetragonal structure, in μC/cm²", "methods_and_checks": ["DFT, from structures that the learned potential PET-MAD proposed. Each semilocal functional has its own relaxations, and any other method is a single point on those of r²SCAN+rVV10. The nearest checks against measurements follow, for r²SCAN+rVV10. The polarisation by the tetragonal route, against spontaneous ones inferred from Y-doped HfO2 films: 12% off on 3 values (mark 20%). This met our marks. That polarisation, against √3 times the remanent one of (111) HfO2 films with Ce, Y or Zr: 2.1 times as large on 5 values (mark 20%); the changes are 46% off; 2 of 2 go the right way. This missed our marks. A remanent value counts only the part of a film that is polar and switches."], "members": [{"member": "in quasi-random arrangement 1", "r²SCAN+rVV10": 42.6, "r²SCAN": 39.3, "PBEsol": 43.6, "LDA": 47.1}, {"member": "in quasi-random arrangement 2", "r²SCAN+rVV10": 42.5, "r²SCAN": 39.3, "PBEsol": 43.2, "LDA": 46.6}, {"member": "in quasi-random arrangement 3", "r²SCAN+rVV10": 47.8, "r²SCAN": 45.9, "PBEsol": 48.0, "LDA": 50.3}, {"member": "filling adjacent cation planes in turn, normal to the polar phase's b axis", "r²SCAN+rVV10": 42.0, "r²SCAN": 30.5, "PBEsol": 43.1, "LDA": 46.3}, {"member": "filling adjacent cation planes in turn, normal to the polar phase's c axis", "r²SCAN+rVV10": 45.5, "r²SCAN": 43.3, "PBEsol": 46.2, "LDA": 49.1}], "agreement": {"margin": 0.3, "all methods": {"on_each_member's_sign": {"agree": 5, "disagree": 0}, "on_each_pair's_order": {"agree": 8, "disagree": 0, "too_close_to_tell": 2}}, "r²SCAN against r²SCAN+rVV10": {"on_each_member's_sign": {"agree": 5, "disagree": 0}, "on_each_pair's_order": {"agree": 9, "disagree": 0, "too_close_to_tell": 1}, "mean_difference": -4.42, "mean_absolute_difference_as_percent_of_the_mean_size": 10.0, "mean_absolute_difference_in_changes_between_members_as_percent_of_their_mean_size": 139.0}, "PBEsol against r²SCAN+rVV10": {"on_each_member's_sign": {"agree": 5, "disagree": 0}, "on_each_pair's_order": {"agree": 8, "disagree": 0, "too_close_to_tell": 2}, "mean_difference": 0.74, "mean_absolute_difference_as_percent_of_the_mean_size": 1.7, "mean_absolute_difference_in_changes_between_members_as_percent_of_their_mean_size": 14.4}, "LDA against r²SCAN+rVV10": {"on_each_member's_sign": {"agree": 5, "disagree": 0}, "on_each_pair's_order": {"agree": 8, "disagree": 0, "too_close_to_tell": 2}, "mean_difference": 3.8, "mean_absolute_difference_as_percent_of_the_mean_size": 8.6, "mean_absolute_difference_in_changes_between_members_as_percent_of_their_mean_size": 32.2}}}, {"quantity": "the polarisation that reverses across the cation planes, in μC/cm²", "methods_and_checks": ["DFT, from structures that the learned potential PET-MAD proposed. Each semilocal functional has its own relaxations, and any other method is a single point on those of r²SCAN+rVV10. The nearest checks against measurements follow, for r²SCAN+rVV10. The polarisation by the tetragonal route, against spontaneous ones inferred from Y-doped HfO2 films: 12% off on 3 values (mark 20%). This met our marks. That polarisation, against √3 times the remanent one of (111) HfO2 films with Ce, Y or Zr: 2.1 times as large on 5 values (mark 20%); the changes are 46% off; 2 of 2 go the right way. This missed our marks. A remanent value counts only the part of a film that is polar and switches."], "members": [{"member": "in quasi-random arrangement 1", "r²SCAN+rVV10": 81.0, "r²SCAN": 83.2, "PBEsol": 80.2, "LDA": 79.0}, {"member": "in quasi-random arrangement 2", "r²SCAN+rVV10": 80.1, "r²SCAN": 82.4, "PBEsol": 79.5, "LDA": 78.4}, {"member": "in quasi-random arrangement 3", "r²SCAN+rVV10": 75.4, "r²SCAN": 76.7, "PBEsol": 75.2, "LDA": 75.1}, {"member": "filling adjacent cation planes in turn, normal to the polar phase's b axis", "r²SCAN+rVV10": 78.1, "r²SCAN": 83.9, "PBEsol": 77.4, "LDA": 76.9}, {"member": "filling adjacent cation planes in turn, normal to the polar phase's c axis", "r²SCAN+rVV10": 76.2, "r²SCAN": 77.7, "PBEsol": 75.6, "LDA": 75.0}], "agreement": {"margin": 0.3, "all methods": {"on_each_member's_sign": {"agree": 5, "disagree": 0}, "on_each_pair's_order": {"agree": 7, "disagree": 2, "too_close_to_tell": 1}}, "r²SCAN against r²SCAN+rVV10": {"on_each_member's_sign": {"agree": 5, "disagree": 0}, "on_each_pair's_order": {"agree": 8, "disagree": 2}, "mean_difference": 2.62, "mean_absolute_difference_as_percent_of_the_mean_size": 3.4, "mean_absolute_difference_in_changes_between_members_as_percent_of_their_mean_size": 64.9}, "PBEsol against r²SCAN+rVV10": {"on_each_member's_sign": {"agree": 5, "disagree": 0}, "on_each_pair's_order": {"agree": 10, "disagree": 0}, "mean_difference": -0.58, "mean_absolute_difference_as_percent_of_the_mean_size": 0.7, "mean_absolute_difference_in_changes_between_members_as_percent_of_their_mean_size": 8.6}, "LDA against r²SCAN+rVV10": {"on_each_member's_sign": {"agree": 5, "disagree": 0}, "on_each_pair's_order": {"agree": 9, "disagree": 0, "too_close_to_tell": 1}, "mean_difference": -1.28, "mean_absolute_difference_as_percent_of_the_mean_size": 1.6, "mean_absolute_difference_in_changes_between_members_as_percent_of_their_mean_size": 25.8}}}]}